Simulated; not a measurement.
{"formula": "Mg6Rh2Ir", "space_group": "P-3m1", "property": "optical response and colour of a metal", "method": {"name": "r²SCAN", "program": "dft", "known_error": "In our tests on 21 metals, its reflectance near 633 nm missed the measured one by 4 percentage points in the median, but by 19 to 28 in copper, TiN and AuAl₂, and in an earlier test by 38 in VN."}, "notes": ["The spectrum is that of independent particles, without local fields or spin–orbit coupling. The free electrons' damping isn't calculated, but taken as 0.1 eV. The transitions between bands are smeared by 0.1 eV, and their lifetimes, which would smooth peaks and dips, are left out.", "A reflectance is a flat surface's at normal incidence, and the colour is that of its mirror reflection in daylight. They and ε are means over polarisations. The film is free-standing and has that mean ε, and the sunlight is AM1.5G. The sphere is far smaller than the wavelength, and a value for a range is a mean over photon energy.", "The lowest plasmon is taken as the first energy at which ε₁ rises through zero with an ε₂ under 2, or under 5 if that zero is sharp. The strongest peak of energy loss can lie far higher. Over 8 eV ε₁ often grazes zero, so the plasmon can be many eV wide, and another zero could have counted. Its energy hasn't been tested against measurement."], "structure": {"cell": {"a": 4.492, "c": 8.504}, "sites": [["Mg", "2c", 0, 0, 0.2982], ["Mg", "2d", "1/3", "2/3", 0.0898], ["Mg", "2d", "1/3", "2/3", 0.4354], ["Rh", "2d", "1/3", "2/3", 0.76], ["Ir", "1a", 0, 0, 0]], "relaxed_in": "r²SCAN", "starting_structure": "a calculated one from the Alexandria database"}, "values": {"unscreened_plasma_energy_of_free_electrons_eV": 4.84, "least_unscreened_plasma_energy_over_polarisations_eV": 4.03, "polarisation_of_plasmon_and_onset": "across c", "lowest_plasmon_eV": 14.64, "interband_onset_eV": null, "reflectance_percent": {"450 nm": 46, "550 nm": 56, "633 nm": 61, "650 nm": 61}, "permittivity_at_633_nm": {"ε1": -7.5, "ε2": 17}, "interband_ε2": {"0.5 eV": 37, "0.75 eV": 33, "1 eV": 34, "1.25 eV": 28, "1.5 eV": 23, "2 eV": 16, "3 eV": 9.7, "5 eV": 4.8}, "plasmonic_quality_−ε1/ε2_at_633_nm": 0.45, "colour_CIELAB": {"L*": 80, "a*": 2, "b*": 9, "C*": 9}, "sunlight_absorbed_by_an_opaque_piece_percent": 39, "daylight_through_a_10_nm_film_percent": 32, "width_of_hyperbolic_range_eV": 0.0, "absorption_of_a_small_sphere_in_water_um2_per_um3": {"400 to 700 nm": 22, "700 to 1350 nm": 5.5}, "mean_interband_ε2_from_800_to_2500_nm": 32}, "ground_state": {"method": "r²SCAN", "program": "dft", "energy_above_hull_meV_per_atom": 63, "magnetic_order": "none"}, "notes_on_the_results": {"notes": ["The free electrons' plasma energy is 4.84 eV (5.2 across c and 4.0 along c). The plasmon is given for light polarised across c, where the crystal conducts best. That polarisation's ε₁ first rises through zero at 8.14 eV, but with an ε₂ of 2.5 that is too damped to count as a plasmon. With such a loss a zero counts only if its width is under a fifth of its energy, and this one's width is 3.62 eV. The lowest zero that is sharp, or has little loss, is the plasmon at 14.64 eV.", "Up to 8 eV, the mean ε₂ of the transitions between bands has local peaks of 43 at 0.6 eV and 12 at 3.6 eV. For light polarised across c, the ε₂ of the transitions between bands is already over 1 at 0.3 eV, the lowest energy that is looked at, so no onset is given. A clear window, in which it stays under 1 just above the plasmon, is looked for only where the plasmon lies under 5 eV.", "At 633 nm, depending on the polarisation, it reflects 60% across c and 64% along c, a contrast of 4 points.", "The absorption of a small sphere of it in water has no strong, clear peak between 0.5 and 5 eV, but rises to 110 μm² per μm³ by 5 eV. The sphere's plasmon needs ε₁ near −3.5 and a small ε₂.", "From 3.10 eV to 3.48 eV, ε₁ is negative for one polarisation and positive for another, and that is the widest of several such stretches. But to count as hyperbolic it has to be larger in size than ε₂ in both, and no such range is 0.05 eV wide. Within that stretch it comes nearest at 3.42 eV, where ε is −1.0 + 11i across c and 1.2 + 12i along c."]}, "run_times": {"this_property": ["r²SCAN single point with independent-particle optics (9 atoms, 450 k-points, 117 bands, k·p interpolation between the k-points): 66 s on 4 vCPUs (AMD EPYC)."]}}